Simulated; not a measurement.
{"formula": "Cu3(SeO3)2Br2", "space_group": "C2/m", "property": "relaxed structure and formation energy", "method": {"name": "r²SCAN+U+rVV10 (U = 3 eV on Cu)", "program": "dft", "known_error": "On oxides, oxysalts and halides of mono- and divalent Cu in our tests, each left out of the fit of its elements' energies, it missed measured formation enthalpies by 0.02 eV per atom on average. Its competing phases and elements may have used any of our builds. Put on one zero, their energies agreed within 0.13 meV per atom in nine of ten, but about one magnetic run in fifty ended in another state."}, "notes": ["A learned potential took the relaxation's first steps, and DFT finished it. No distortion of lower symmetry was looked for, except any that an order of spins or orbitals brings, so the crystal may be unstable against one.", "The hull is built from a list of measured and predicted phases of these elements, in the same method. Most of those were relaxed by a learned potential and then loosely by DFT, which in a few left the potential's cell as it was.", "The energies of the metals with a U, and of O₂, F₂ and Cl₂, each have a shift that is fitted to measured formation enthalpies.", "A label such as Cu1 counts that element's sites, in the structure's order.", "Our list of phases has no other structure of this formula, so none was compared.", "Its gap is called direct or indirect in the zone of the magnetic cell, which is twice as large as the crystal's primitive cell and folds its bands.", "In our tests on ten oxides and oxychlorides of divalent Cu, the gap in r²SCAN with a U missed measured ones by 0.4 eV on average, and was from 1.0 too narrow to 0.4 too wide.", "r²SCAN+U+rVV10 can choose the wrong magnetic order, or give one to a crystal that really has none."], "caution": "Some of these results are doubtful; see the notes after them.", "values": {"formation_energy_eV_per_atom": -0.769, "energy_above_hull_meV_per_atom": 8, "band_gap_eV": 1.33, "gap_is_direct": false, "least_direct_gap_eV": 1.41, "density_g_per_cm3": 4.8, "volume_Å3_per_atom": 16.09, "magnetic_order": "antiferromagnetic", "kind_of_order_is_decided_in_this_method": true, "net_moment_μB_per_formula_unit": 0.0, "dimensions_of_bonding": 2, "is_polar": false, "nearest_neighbours_Å": {"Se–O": 1.67, "Cu–O": 1.92, "Cu–Br": 2.38}, "neighbours": {"Cu1": "4 O at 1.94 Å and 2 Br at 3.19 Å", "Cu2": "4 O (2 at 1.92, 1 at 2.09 and 1 at 2.20 Å) and 1 Br at 2.38 Å", "Se": "3 O (1 at 1.67 and 2 at 1.76 Å) [SeO₃ trigonal pyramid]", "Br": "2 Cu at 2.38 and 3.19 Å (76° apart)", "O1": "1 Se at 1.67 Å and 2 Cu at 2.09 and 2.20 Å", "O2": "1 Se at 1.76 Å and 2 Cu at 1.92 and 1.94 Å"}, "shortest_distances_of_other_pairs_Å": {"Cu–Se": 2.84, "Cu–Cu": 3.32}, "lowest_mixture_of_other_formulas": [{"formula": "CuSeO3", "space_group": "Pbca", "share_of_atoms": 0.769, "formation_energy_eV_per_atom": -0.875, "structure_is_from": "the Materials Project"}, {"formula": "CuBr2", "space_group": "C2/m", "share_of_atoms": 0.231, "formation_energy_eV_per_atom": -0.451, "structure_is_from": "the Materials Project"}], "energy_above_that_mixture_meV_per_atom": 8}, "structure": {"cell": {"a": 9.034, "b": 6.192, "c": 7.944, "beta": 109.66}, "sites": [["Cu", "2a", 0, 0, 0], ["Cu", "4i", 0.409, 0, 0.1501], ["Se", "4i", 0.1634, 0, 0.7507], ["Br", "4i", 0.2847, 0, 0.3706], ["O", "4i", 0.3545, 0, 0.8727], ["O", "8j", 0.0876, 0.1912, 0.8636]], "relaxed_in": "r²SCAN+U+rVV10 (U = 3 eV on Cu)", "before_relaxation": {"source": "a calculated one, made by putting other elements into a structure from the Materials Project or the Crystallography Open Database and relaxing it with the learned potential PET-OMat", "space_group": "C2/m", "cell": {"a": 9.388, "b": 6.25, "c": 8.732, "beta": 100.6}, "sites": [["Cu", "2a", 0, 0, 0], ["Cu", "4i", 0.3809, 0, 0.1274], ["Se", "4i", 0.1952, 0, 0.7792], ["Br", "4i", 0.2775, 0, 0.3534], ["O", "4i", 0.3637, 0, 0.8904], ["O", "8j", 0.0993, 0.1904, 0.8763]]}}, "notes_on_the_results": {"notes": ["Through its 2 Br and 4 O, Cu1 shares edges with 2 Se, and corners with 6 Cu (Cu–Br/O–Cu 76 to 131°). Through its 1 Br and 4 O, Cu2 shares an edge with 1 Cu, and corners with 3 Cu (Cu–Br/O–Cu 76 to 131°) and 4 Se. Through its 3 O, Se shares an edge with 1 Cu, and corners with 4 Cu.", "The strongest bonds, judged by their lengths, form layers, and the shortest contact between those is Se–Br at 3.54 Å.", "The formation energy is relative to Cu's fitted energy, trigonal Se, solid Br₂ and O₂'s fitted energy.", "Occupations of the d shells' natural orbitals, out of 1 for each spin, with U = 3 eV on Cu: Cu1, majority 1.00 × 2, 0.99, 0.98 × 2 and minority 1.00 × 3, 0.98, 0.36; Cu2, majority 1.00 × 2, 0.99 × 2, 0.98 and minority 1.00 × 2, 0.99 × 2, 0.36.", "The electrons with a U may settle in several states, and this is the lowest that a search found in this cell."]}, "run_times": {"relaxation_and_ground_state": ["The learned potential PET-MAD, first guess at the structure, which DFT may not use (13 atoms): 9 s on 4 vCPUs (Intel Xeon).", "r²SCAN+U+rVV10 single point, 3 runs (13 atoms): from 12 s (96 k-points, light settings) to 30 s (48 k-points, spin-polarised) on 4 vCPUs (Intel Xeon), summing to 71 s.", "r²SCAN+U+rVV10 single point, 24 runs (spin-polarised): from 6 s (13 atoms, 96 k-points, light settings) to 43 s (13 atoms, 240 k-points) on 16 vCPUs, summing to 7.1 min.", "r²SCAN+U+rVV10 search for the lowest filling of the orbitals, 2 runs (spin-polarised, light settings): 54 s (26 atoms, 8 k-points) and 2.3 min (13 atoms, 16 k-points) on 4 vCPUs (Intel Xeon).", "r²SCAN+U+rVV10 relaxation, 9 runs (spin-polarised): from 9 s (13 atoms, 96 k-points, 2 steps) to 41 s (26 atoms, 96 k-points, 2 steps) on 16 vCPUs, summing to 4.5 min.", "r²SCAN+U+rVV10 single point with band energies, 3 runs (26 atoms, 96 k-points, spin-polarised): from 26 s (bands at 71 k-points) to 48 s (bands at 53 k-points) on 16 vCPUs, summing to 1.9 min.", "Together these used 3.9 vCPU-hours."]}}